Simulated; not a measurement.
{"formula": "K2PuCl4F2", "space_group": "P-1", "property": "relaxed structure and formation energy", "method": {"name": "r²SCAN+U (U = 1 eV on Pu)", "program": "dft", "known_error": "On 18 oxides and halides of Np and Pu in our tests, each left out of the fit of its elements' energies, it missed measured formation enthalpies by 0.04 eV per atom on average, but, partly against estimated enthalpies, it put some halides 0.05 to 0.27 too low."}, "notes": ["A learned potential took the relaxation's first steps, and DFT finished it. No distortion of lower symmetry was looked for, except any that an order of spins or orbitals brings, so the crystal may be unstable against one.", "The values with spin–orbit coupling rest on a further run, with no atom moved and the spins started along c. All the others leave it out.", "The hull is built from a list of measured and predicted phases of these elements, in the same method. Most of those were relaxed by a learned potential and then loosely by DFT, which in a few left the potential's cell as it was.", "The energies of the metals with a U, and of O₂, F₂ and Cl₂, each have a shift that is fitted to measured formation enthalpies.", "The density takes Pu's mass number as 244.", "A label such as Cl1 counts that element's sites, in the structure's order.", "The formation energy is relative to bcc K, Pu's fitted energy, Cl₂'s fitted energy and F₂'s fitted energy.", "Our list of phases has no other structure of this formula, so none was compared.", "The moments on plutonium are the spins alone, without the orbital moment, which opposes the spin and is usually as large or larger. The real moments on plutonium, and their order, may be quite different, or they may vanish.", "Plutonium has no stable isotope, so this crystal is radioactive.", "The formation energy isn't corrected for spin–orbit coupling.", "In our tests on NpO₂ and PuO₂, the gap in r²SCAN+U was 0.9 to 1.4 eV too narrow (against the measured gaps in McCleskey et al., J. Appl. Phys. 113, 013515, 2013).", "r²SCAN+U can choose the wrong magnetic order, or give one to a crystal that really has none."], "caution": "Some of these results are doubtful; see the notes after them.", "values": {"formation_energy_eV_per_atom": -2.644, "energy_above_hull_meV_per_atom": 30, "band_gap_eV": 1.67, "gap_is_direct": false, "least_direct_gap_eV": 1.68, "density_g_per_cm3": 3.6, "volume_Å3_per_atom": 25.76, "magnetic_order": "ferromagnetic", "kind_of_order_is_decided_in_this_method": false, "net_moment_μB_per_formula_unit": 4.0, "band_gap_with_spin_orbit_eV": 1.69, "dimensions_of_bonding": 3, "is_polar": false, "nearest_neighbours_Å": {"Pu–F": 2.12, "Pu–Cl": 2.63, "K–F": 2.68}, "neighbours": {"K": "2 F at 2.68 and 2.75 Å (88° apart) and 7 Cl at 3.17 to 3.65 Å", "Pu": "2 F at 2.12 Å (180° apart) and 4 Cl (2 at 2.63 and 2 at 2.64 Å) [PuF₂Cl₄ octahedron, angles 84 to 96°]", "Cl1": "1 Pu at 2.64 Å and 4 K (1 at 3.22, 2 at 3.39 and 1 at 3.65 Å)", "Cl2": "1 Pu at 2.63 Å and 3 K (1 at 3.17, 1 at 3.19 and 1 at 3.61 Å)", "F": "1 Pu at 2.12 Å and 2 K at 2.68 and 2.75 Å"}, "shortest_distances_of_other_pairs_Å": {"K–K": 3.89}, "lowest_mixture_of_other_formulas": [{"formula": "K2PuCl6", "space_group": "P2_1/c", "share_of_atoms": 0.556, "formation_energy_eV_per_atom": -2.185, "structure_is_from": "Alexandria"}, {"formula": "KPu2F9", "space_group": "Pnma", "share_of_atoms": 0.296, "formation_energy_eV_per_atom": -3.816, "structure_is_from": "the Materials Project"}, {"formula": "KCl", "space_group": "Fm-3m", "share_of_atoms": 0.148, "formation_energy_eV_per_atom": -2.226, "structure_is_from": "the Materials Project"}], "energy_above_that_mixture_meV_per_atom": 30}, "structure": {"cell": {"a": 5.815, "b": 6.589, "c": 6.648, "alpha": 68.55, "beta": 86.16, "gamma": 77.94}, "sites": [["K", "2i", 0.3661, 0.3808, 0.2852], ["Pu", "1a", 0, 0, 0], ["Cl", "2i", 0.1735, 0.3588, 0.784], ["Cl", "2i", 0.2461, 0.9132, 0.3495], ["F", "2i", 0.2801, 0.7713, 0.9339]], "relaxed_in": "r²SCAN+U (U = 1 eV on Pu)", "before_relaxation": {"source": "a calculated one, made by putting other elements into a structure from the Materials Project or the Crystallography Open Database and relaxing it with the learned potential PET-OMat", "space_group": "C2/m", "cell": {"a": 11.893, "b": 7.514, "c": 5.457, "beta": 99.71}, "sites": [["K", "4i", 0.3228, 0, 0.677], ["Pu", "2a", 0, 0, 0], ["Cl", "8j", 0.1056, 0.2556, 0.7984], ["F", "4i", 0.1369, 0, 0.2959]]}}, "notes_on_the_results": {"notes": ["The lowest orders that were compared lie within 1 meV per magnetic atom of each other, so in this method the crystal would order only below about 10 K, if at all, unless other pairs of spins couple more strongly.", "The crystal's relaxation moved far from the starting structure.", "The crystal's relaxation began in space group C2/m with 9 atoms in the primitive cell, and didn't keep that symmetry.", "The magnetic order is undecided, since the lowest states are too close to rank with confidence.", "The gap depends on the order: in r²SCAN+U and on the same k-points, another state, with opposed spins and no net moment, has a gap that is 0.06 eV wider.", "Occupations of the f shells' natural orbitals, out of 1 for each spin, with U = 1 eV on Pu: Pu, majority 0.99 × 4, 0.17, 0.16, 0.06 and minority 0.13, 0.11, 0.09, 0.04 × 2, 0.03, 0.00. These 5f orbitals are found without spin–orbit coupling, which would mix them, so the real states are combinations of them.", "The electrons with a U may settle in several states, and this is the lowest that a search found in this cell. The orbitals with a U have less symmetry than the starting structure, and the atoms were free to follow. An order of f orbitals can distort a crystal far more here than it really does.", "The band gap is indirect, from the zone-boundary point k = (0.5, 0, 0) to the zone-boundary point k = (0, 0, 0.5). Both edges of the gap belong to the majority spin. The least direct gap within one spin lies at the zone-boundary point k = (0.5, 0, 0). Here k is in the reciprocal axes of the conventional cell."]}, "run_times": {"relaxation_and_ground_state": ["The learned potential PET-OMat, first guess at the structure, which DFT may not use (9 atoms): 8 s on 4 vCPUs (Intel Xeon).", "r²SCAN+U single point, 15 runs (9 atoms, spin-polarised): from 28 s (36 k-points, light settings) to 3.4 min (90 k-points, light settings) on 4 vCPUs (Intel Xeon), summing to 19 min.", "r²SCAN+U single point, 15 runs (spin-polarised): from 14 s to 73 s (both of those: 18 atoms, 18 k-points, light settings) on 16 vCPUs, summing to 9.0 min.", "r²SCAN+U search for the lowest filling of the orbitals, 3 runs (9 atoms, 12 k-points, spin-polarised, light settings): 14 to 69 s each on 4 vCPUs (Intel Xeon), summing to 1.9 min.", "r²SCAN+U relaxation, 3 runs (9 atoms, 45 k-points, spin-polarised): from 36 s (2 steps) to 3.2 min (18 steps) on 16 vCPUs (Intel Xeon), summing to 4.6 min.", "r²SCAN+U single point with band energies, 2 runs (9 atoms, 200 k-points, spin-polarised): 41 s (bands at 183 k-points) and 46 s (bands at 46 k-points) on 16 vCPUs (Intel Xeon).", "r²SCAN+U single point with band energies (9 atoms, 36 k-points, bands at 17 k-points, spin-polarised): 43 s on 4 vCPUs (Intel Xeon).", "r²SCAN+U+SOC single point with band energies (9 atoms, 36 k-points, bands at 17 k-points): 32 s on 16 vCPUs (AMD EPYC).", "Together these used 5.6 vCPU-hours."]}}